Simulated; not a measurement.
{"film": "amorphous In–Ga–Zn oxide (In:Ga:Zn = 1:3:2)", "defect": "one added H", "method": "Plane-wave PAW DFT in VASP 6.6.1, with the potentials In_d, Ga_d_GW, Zn, O and H, at 450 eV, in a periodic amorphous cell of about 72 metal atoms, made self-consistent at the one k-point (¼, ¼, ¼). Each run begins with a rough one in PBEsol, which in a charged cell gives a BRMIX warning, as it starts from neutral atoms. Every run is a single point at a structure that r²SCAN relaxed in our DFT code, in a cell that a learned potential had quenched. A defect's structure is a minimum from a search about one site. It needn't be the lowest there, nor its charge the stable one. The cell has one defect for about 100 O, and a uniform background cancels any charge. Its O are matched to the perfect film's by the least movement, which also names any vacant site, and a distance from the defect is from the nearest of that site and its H. r²SCAN and LAK are meta-GGAs, and HSE06 is a screened hybrid. A quadrupole coupling, as NMR sees it, is C_Q = eQV_zz/h, where V_zz is the largest principal value in size of the electric field gradient at the nucleus, with the atoms at rest and no spin. η is that tensor's asymmetry, from 0 to 1, and near 1 the sign of C_Q means little. Q is 2.85783 for ²H, −25.58 for ¹⁷O, 772 for ¹¹⁵In, 107 for ⁷¹Ga and 122 for ⁶⁷Zn, in mb (Pyykkö, Mol. Phys. 116, 1328, 2018), the last good to 8%. The cores are frozen, so their polarisation is left out. The atoms described are any H, any hydroxyl's O, the nearest metal to any H on metal and, where electrons are trapped, the nearby metal or pair of metals whose spheres gain most s electrons in r²SCAN. Beside an H, those must also match the metals that hold the electrons in our DFT code. If that leaves no O or no metal, the most changed one is added, which is that within 4 Å whose 1s level the defect moves most, up or down. In, Ga and Zn count as bonded to O within 2.65, 2.35 and 2.5 Å, and to H within 2.45, 2.2 and 2.25, and H to O within 1.3.", "film's_making": "The film is modelled by 8 cubic, periodic and stoichiometric cells of 168 atoms, with no surface and no hydrogen of their own. A learned potential cooled each from a melt, at 10 K/ps from 1,900 to 700 K, at no pressure. r²SCAN relaxed the cells to zero pressure, though a cube keeps a shear stress of about 1 GPa, and aged them: it put a vacancy (neutral, and +2) or a proton at each O, or a hydride beside each metal atom, relaxed, undid that and relaxed again, and kept any form that was over 0.04 eV lower with no O–O or metal–metal bond. A wider search can still find lower ones. A sputtered or ALD film isn't made so, and its structure may differ.", "known_errors": "Against PySCF's r²SCAN with all electrons in 11 small molecules, the gradients at In, Ga and Zn were on average 10 to 12% too small with the usual potentials, and 2 to 4% with semicore ones, which free the next s and p shells. With either they were about 4% too small at O, and 3% too large at H. In four cells of amorphous InGaZnO₄, semicore potentials raised In's by 10%, Ga's by 9% and Zn's by 4%. No value here is corrected for that. In five defects' cells with the usual potentials, a cutoff of 600 eV or four k-points moved an element's in r²SCAN by under 1% on average. No larger cell was tried, and no second code has repeated a film.", "lab_check": "Against seven measured couplings of Zn, Ga and O in crystalline oxides and hydroxides, r²SCAN's median miss was 20%, which misses our bar of 15%, LAK's 20% and HSE06's 18%. r²SCAN's were 20 to 26% too small at three Ga, 43% at the one Zn, and up to 17% too large at three O. With semicore potentials, which we tried afterwards, its median miss was 18%. We found none at In or H, or in a film.", "series": "Quadrupole couplings: added H atoms in amorphous In–Ga–Zn oxide (In:Ga:Zn = 1:3:2)", "cell": {"name": "cell 1, site 145", "atoms_with_no_defect": "In12 Ga36 Zn24 O96", "side_Å": 12.82, "film's_density_g/cm³": 5.48}, "charge": "+1", "hydrogen_is": "a hydroxyl", "atoms_within_4_Å_of_the_defect_or_described_below,_by_their_numbers_in_this_cell,_xyz_in_Å": "H 168: 0.00 0.00 0.00; O 150: 0.86 0.38 -0.29; O 86: -1.43 -1.04 0.69; Zn 61: 2.20 0.31 1.16; In 7: 1.46 -0.16 -2.23; O 105: -2.24 1.11 -1.07; Zn 56: -0.57 -1.49 2.30; O 130: 1.20 -0.56 2.64; Ga 43: -1.78 -2.34 -0.53; Zn 58: -2.96 0.32 0.55; O 126: 0.68 -3.04 0.56; O 79: -0.47 0.20 -3.13; Ga 12: -1.34 2.72 -0.97; Ga 19: -2.20 -0.06 -2.52; O 142: 0.18 3.36 -0.12; O 145: -0.60 -2.79 -1.92; In 6: 2.02 2.73 -0.76; O 111: 2.24 -2.02 -1.90; Ga 39: 1.03 -3.20 -1.23; O 75: 1.51 1.98 -2.66; O 76: 3.33 -1.29 0.90; O 123: 2.89 2.08 1.01; O 134: -2.94 -1.59 -1.77; O 106: -2.95 1.31 2.19; In 3: 2.18 -2.59 2.04", "nuclei": [{"nucleus": "²H of atom 168", "is": "a hydroxyl's H", "neighbours_(and_how_many_O_each_metal_has)": "nearest O at 0.984 and 1.89 Å; its O has Zn at 1.97 Å (4 O), In at 2.11 Å (6 O)", "C_Q_MHz": {"r²SCAN": 0.237, "LAK": 0.236, "HSE06": 0.237}, "η": {"r²SCAN": 0.07, "LAK": 0.07, "HSE06": 0.07}}, {"nucleus": "¹⁷O of atom 150", "is": "a hydroxyl's O", "neighbours_(and_how_many_O_each_metal_has)": "Zn at 1.97 Å (4 O), In at 2.11 Å (6 O); H at 0.984 Å", "from_the_defect_Å": 0.98, "in_the_perfect_film": "Zn at 1.89 Å (4 O), In at 2.03 Å (6 O), In at 2.18 Å (5 O)", "moved_from_there_Å": 0.38, "in_the_perfect_film_in_r²SCAN": {"C_Q_MHz": -2.12, "η": 0.8}, "C_Q_MHz": {"r²SCAN": -5.96, "LAK": -6.14, "HSE06": -6.03}, "η": {"r²SCAN": 0.79, "LAK": 0.7, "HSE06": 0.81}}, {"nucleus": "¹¹⁵In of atom 6", "is": "the most changed metal within 4 Å", "neighbours": "O at 2.05, 2.06, 2.08 and 2.11 Å; nearest metal Zn at 3.10 Å", "from_the_defect_Å": 3.49, "in_the_perfect_film": "O at 2.08, 2.10, 2.12, 2.17 and 2.18 Å; nearest metal Zn at 2.94 Å", "moved_from_there_Å": 0.13, "in_the_perfect_film_in_r²SCAN": {"C_Q_MHz": 153, "η": 0.74}, "C_Q_MHz": {"r²SCAN": 291, "LAK": 289, "HSE06": 304}, "η": {"r²SCAN": 0.19, "LAK": 0.18, "HSE06": 0.19}}], "other_atoms_within_4_Å": {"columns": "the atom (and its neighbours), its distance from the defect in Å, C_Q in MHz in the perfect film in r²SCAN, the same here in r²SCAN, LAK and HSE06, and η here in r²SCAN", "rows": ["O 86 (GaZn2) 1.89 4.57 -3.58 -3.45 -3.70 0.92", "Zn 61 (4 O) 2.50 16.9 -17.2 -17.5 -18.0 0.68", "In 7 (6 O) 2.68 337 304 300 315 0.32", "O 105 (Ga2Zn) 2.72 5.51 5.36 5.01 5.53 0.72", "Zn 56 (4 O) 2.79 24.6 -22.1 -22.3 -22.8 0.72", "O 130 (InGaZn2) 2.96 -4.35 -4.42 -4.25 -4.58 0.63", "Ga 43 (4 O) 2.99 23.0 17.4 17.5 18.0 0.67", "Zn 58 (4 O) 3.03 15.2 18.9 19.3 19.5 0.00", "O 126 (In2Ga) 3.17 3.74 4.13 3.86 4.33 0.44", "O 79 (InGa2) 3.17 5.06 5.15 4.87 5.31 0.29", "Ga 12 (4 O) 3.18 -22.0 -19.1 -19.1 -20.0 0.87", "Ga 19 (4 O) 3.34 26.4 24.9 24.7 25.5 0.25", "O 142 (In2Ga) 3.37 5.20 5.36 4.88 5.65 0.24", "O 145 (Ga2Zn) 3.44 4.38 4.21 3.91 4.39 0.19", "O 111 (InGaZn) 3.56 3.48 3.46 3.18 3.64 0.42", "Ga 39 (4 O) 3.58 8.7 8.5 8.4 8.9 0.64", "O 75 (In3Ga) 3.64 -2.91 -2.62 -2.48 -2.70 0.92", "O 76 (InGaZn2) 3.68 2.67 2.43 2.36 2.50 0.66", "O 123 (InZn3) 3.70 1.44 2.38 2.18 2.53 0.21", "O 134 (Ga3) 3.78 5.15 5.11 4.87 5.27 0.25", "O 106 (InZn2) 3.90 5.28 5.36 4.95 5.59 0.54", "In 3 (5 O) 3.95 403 414 408 434 0.13"]}, "run_times": ["r²SCAN ground state, with core levels and field gradients, in VASP, 2 runs (168 to 169 atoms): 527 to 764 s each on 16 vCPUs (AMD EPYC).", "LAK ground state, with core levels and field gradients, in VASP (169 atoms): 1,201 s on 16 vCPUs (AMD EPYC).", "HSE06 ground state, with core levels and field gradients, in VASP (169 atoms): 6,454 s on 16 vCPUs (AMD EPYC)."]}